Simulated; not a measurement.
{"material": "amorphous B₀.₆Y₀.₄O₁.₅ on 4H-SiC", "family": "amorphous insulators on GaN and silicon carbide", "design": {"channel": "4H-SiC", "host": "B", "guest": "Y", "share": 0.4, "nitrogen": 0}, "what": "one cell of amorphous B₀.₆Y₀.₄O₁.₅", "formula": "Y19B29O72", "method": "Quenched from the melt with the learned potential PET-MAD, which also gave the vibrations, and relaxed with its cell in r²SCAN (our DFT code). The gap with vibrations is from one snapshot, so its difference from the gap at rest is noisy. A gap is at Γ. It passes over one filled level for every 20 anions, and up to as many empty ones that are spread over fewer than ten atoms. The optical permittivity is from r²SCAN in VASP.", "check_against_measurements": {"summary": "Barriers for holes were compared with 18 photoemission values from three groups, mostly of simple oxides on GaN. A change of insulator within one group's values was 0.63 eV off, against 1.03 eV for predicting no change, but among the metal oxides alone it was hardly better than predicting no change. Barriers for electrons failed the same check (1.6 eV off, no better than no change), and oxynitrides, the interface's own dipole and the other properties are unchecked.", "properties": {"barrier for holes": {"bar": "missed, with an error in a change of 0.63 eV, where 0.5 was allowed and predicting no change gives 1.03", "least_change_taken_as_resolved": "0.65 eV"}}, "failed": {"barrier for electrons": "an error in a change of 1.63 eV, against a bar of 0.50 and 1.60 for predicting no change"}}, "known_limit": "Against 12 measured cases on GaN and SiC, ten of this method's conduction edges were within about 0.8 eV, as often high as low. MgO's was about 3 eV too low, and that of an oxide of Al and Ti 1.5 eV too high. So a change in the barrier for electrons between insulators was no better than predicting none.", "caveats": ["By our own rule, a cell is partly crystallised if its cations' strongest Bragg peak is over half a perfect crystal's. Glassy ones have 0.15 to 0.4 of it, and some lie between.", "The hybrid's gaps of these glasses can miss those of real films by about 2 eV either way. Silica's is 9.9 eV against a measured 8.9 (Afanas'ev and Stesmans, 2000), and MgO's barriers on GaN are 2.3 eV for holes and 0.1 for electrons, against a measured 1.2 and 2.8 (Supardan and colleagues, 2019)."], "quench_ps": 13.8, "partly_crystallised": false, "density_g_cm3": 3.342, "optical_permittivity_zz": 2.773, "gap_ev": {"r2scan": 4.968, "hse06": 6.079, "dielectric_dependent_pbe0": 7.904, "dielectric_dependent_pbe0_with_vibrations": 7.689}, "cations": {"B": {"anions_around": 2.966, "median_bond_angstrom": 1.365}, "Y": {"anions_around": 7.053, "median_bond_angstrom": 2.337}}, "largest_force_left_ev_angstrom": 0.048, "structure_from_learned_potential": {"lattice_angstrom": [[11.586, 0.0, 0.0], [0.0, 11.586, 0.0], [0.0, 0.0, 11.586]], "sites_fractional": [["O", 0.5898, 0.9123, 0.643], ["O", 0.5562, 0.4175, 0.2987], ["O", 0.6985, 0.9702, 0.903], ["O", 0.9453, 0.6193, 0.8226], ["O", 0.2091, 0.714, 0.0516], ["O", 0.7322, 0.0588, 0.6701], ["O", 0.122, 0.2806, 0.8347], ["Y", 0.0897, 0.0162, 0.1751], ["Y", 0.3019, 0.9599, 0.3964], ["O", 0.1282, 0.9813, 0.5012], ["O", 0.5474, 0.7538, 0.1711], ["O", 0.9428, 0.9499, 0.0536], ["O", 0.0474, 0.7161, 0.3806], ["O", 0.3218, 0.3035, 0.7771], ["B", 0.7876, 0.6424, 0.2994], ["O", 0.0134, 0.1593, 0.4994], ["B", 0.617, 0.7523, 0.0733], ["B", 0.2375, 0.2649, 0.846], ["Y", 0.8913, 0.9789, 0.8677], ["Y", 0.9848, 0.2682, 0.9842], ["O", 0.5692, 0.7697, 0.9699], ["Y", 0.7368, 0.4397, 0.693], ["Y", 0.067, 0.5837, 0.9979], ["B", 0.815, 0.6454, 0.5533], ["Y", 0.6871, 0.4154, 0.1349], ["Y", 0.6354, 0.7895, 0.7799], ["B", 0.6852, 0.2459, 0.9305], ["O", 0.1981, 0.9802, 0.7657], ["O", 0.708, 0.2283, 0.4165], ["B", 0.6136, 0.0291, 0.953], ["B", 0.4892, 0.5534, 0.6885], ["B", 0.2195, 0.6569, 0.786], ["O", 0.1002, 0.1196, 0.0098], ["O", 0.1716, 0.3072, 0.2882], ["Y", 0.9849, 0.2441, 0.69], ["Y", 0.8737, 0.1424, 0.3675], ["B", 0.6211, 0.0218, 0.6518], ["O", 0.749, 0.6248, 0.7611], ["O", 0.2644, 0.7533, 0.8572], ["O", 0.8082, 0.7462, 0.3267], ["Y", 0.1278, 0.5073, 0.3576], ["O", 0.6076, 0.1496, 0.964], ["B", 0.7196, 0.2785, 0.5237], ["O", 0.7338, 0.7459, 0.0867], ["O", 0.7585, 0.0721, 0.2244], ["B", 0.4296, 0.4214, 0.0974], ["O", 0.2141, 0.5304, 0.1901], ["O", 0.7656, 0.5415, 0.2668], ["O", 0.9283, 0.4348, 0.7207], ["Y", 0.4367, 0.1597, 0.0871], ["B", 0.4737, 0.8649, 0.9552], ["O", 0.4948, 0.6691, 0.675], ["B", 0.825, 0.0122, 0.6086], ["B", 0.3449, 0.4162, 0.5442], ["O", 0.8659, 0.7394, 0.5723], ["O", 0.1538, 0.1371, 0.635], ["O", 0.5585, 0.1274, 0.234], ["O", 0.4523, 0.5964, 0.3457], ["Y", 0.5133, 0.2523, 0.391], ["O", 0.5141, 0.3474, 0.0687], ["O", 0.3632, 0.2384, 0.2598], ["B", 0.4364, 0.0821, 0.581], ["B", 0.8023, 0.6431, 0.0612], ["O", 0.4678, 0.8755, 0.8368], ["O", 0.9529, 0.4461, 0.9223], ["O", 0.3883, 0.3101, 0.5323], ["O", 0.2414, 0.6822, 0.6733], ["B", 0.2144, 0.4376, 0.1153], ["B", 0.2161, 0.1191, 0.0063], ["O", 0.1751, 0.8546, 0.2782], ["O", 0.4574, 0.5256, 0.1554], ["O", 0.9889, 0.378, 0.3295], ["O", 0.4387, 0.0824, 0.4663], ["O", 0.8336, 0.7954, 0.8266], ["Y", 0.3458, 0.6977, 0.1946], ["O", 0.6246, 0.9287, 0.2351], ["O", 0.3498, 0.8361, 0.5231], ["B", 0.0496, 0.2936, 0.2771], ["O", 0.2828, 0.1904, 0.9373], ["Y", 0.4925, 0.3027, 0.7168], ["O", 0.2107, 0.1076, 0.3089], ["O", 0.1133, 0.4032, 0.0696], ["Y", 0.3559, 0.6546, 0.5131], ["O", 0.2746, 0.0551, 0.0864], ["O", 0.2579, 0.4698, 0.4861], ["O", 0.2412, 0.68, 0.3558], ["Y", 0.9643, 0.8733, 0.4748], ["O", 0.7647, 0.5516, 0.5322], ["B", 0.6451, 0.0508, 0.2336], ["O", 0.7599, 0.2833, 0.0144], ["O", 0.5172, 0.9772, 0.0076], ["B", 0.2786, 0.7651, 0.9736], ["O", 0.9148, 0.6588, 0.0809], ["B", 0.9448, 0.4961, 0.8182], ["O", 0.9547, 0.9671, 0.3063], ["O", 0.9228, 0.9804, 0.6645], ["O", 0.5351, 0.1115, 0.6463], ["O", 0.8191, 0.2844, 0.5852], ["O", 0.9143, 0.1655, 0.8421], ["O", 0.1714, 0.5706, 0.8414], ["O", 0.4055, 0.4946, 0.6185], ["B", 0.0976, 0.0889, 0.5368], ["B", 0.1483, 0.7553, 0.3373], ["B", 0.2514, 0.2147, 0.2866], ["B", 0.8444, 0.6817, 0.8016], ["O", 0.3179, 0.3937, 0.0732], ["B", 0.5299, 0.8576, 0.2327], ["O", 0.3732, 0.8224, 0.0192], ["O", 0.0011, 0.2021, 0.2192], ["Y", 0.8309, 0.8917, 0.1864], ["O", 0.3419, 0.053, 0.647], ["O", 0.4253, 0.8691, 0.2769], ["O", 0.5538, 0.4837, 0.7543], ["Y", 0.3365, 0.8566, 0.7084], ["B", 0.2266, 0.0587, 0.6898], ["O", 0.6213, 0.3318, 0.5674], ["O", 0.6635, 0.2938, 0.8267], ["B", 0.4918, 0.5119, 0.2782], ["O", 0.739, 0.5518, 0.0275], ["O", 0.8184, 0.0008, 0.4912]]}, "structure_after_r2scan": {"lattice_angstrom": [[11.875, -0.126, 0.103], [-0.126, 11.231, -0.143], [0.103, -0.143, 11.758]], "sites_fractional": [["O", 0.5643, 0.8974, 0.6519], ["O", 0.5506, 0.4237, 0.2996], ["O", 0.7002, 0.9716, 0.9269], ["O", 0.9257, 0.6127, 0.8297], ["O", 0.2191, 0.6943, 0.0462], ["O", 0.7223, 0.0252, 0.6724], ["O", 0.1314, 0.2734, 0.8359], ["Y", 0.0894, 0.0119, 0.1682], ["Y", 0.2895, 0.9474, 0.394], ["O", 0.1158, 0.9678, 0.4911], ["O", 0.5449, 0.7607, 0.1753], ["O", 0.94, 0.953, 0.0526], ["O", 0.0516, 0.6957, 0.3613], ["O", 0.3267, 0.3117, 0.7837], ["B", 0.7935, 0.6436, 0.2983], ["O", 0.0209, 0.1592, 0.4996], ["B", 0.6137, 0.7502, 0.0791], ["B", 0.2448, 0.2642, 0.8483], ["Y", 0.8822, 0.9867, 0.8782], ["Y", 0.0126, 0.2694, 0.9903], ["O", 0.5685, 0.7585, 0.9759], ["Y", 0.7305, 0.4281, 0.6937], ["Y", 0.0569, 0.5991, 0.989], ["B", 0.8295, 0.6317, 0.5551], ["Y", 0.6747, 0.412, 0.1327], ["Y", 0.6342, 0.789, 0.7882], ["B", 0.6629, 0.2428, 0.9223], ["O", 0.2164, 0.9816, 0.7547], ["O", 0.7064, 0.2207, 0.4119], ["B", 0.608, 0.0257, 0.9658], ["B", 0.4835, 0.5541, 0.6894], ["B", 0.2174, 0.6701, 0.78], ["O", 0.11, 0.1053, 0.0006], ["O", 0.1747, 0.3053, 0.282], ["Y", 0.9819, 0.2259, 0.699], ["Y", 0.8795, 0.1497, 0.3761], ["B", 0.6127, 0.0037, 0.64], ["O", 0.7415, 0.6229, 0.7548], ["O", 0.2819, 0.75, 0.8581], ["O", 0.818, 0.751, 0.3278], ["Y", 0.1292, 0.501, 0.3675], ["O", 0.5837, 0.1447, 0.9522], ["B", 0.7172, 0.2667, 0.5208], ["O", 0.7269, 0.746, 0.0943], ["O", 0.7637, 0.0847, 0.2258], ["B", 0.4231, 0.4286, 0.0982], ["O", 0.2281, 0.5366, 0.2156], ["O", 0.7665, 0.5408, 0.2644], ["O", 0.9149, 0.4193, 0.7295], ["Y", 0.4354, 0.1555, 0.0931], ["B", 0.4787, 0.8592, 0.9696], ["O", 0.4938, 0.6744, 0.6908], ["B", 0.8262, 0.0177, 0.6157], ["B", 0.3455, 0.4222, 0.5456], ["O", 0.8839, 0.7284, 0.5705], ["O", 0.1663, 0.1296, 0.6203], ["O", 0.5692, 0.1446, 0.2271], ["O", 0.4487, 0.6065, 0.3481], ["Y", 0.5152, 0.2542, 0.3903], ["O", 0.501, 0.3486, 0.0683], ["O", 0.3633, 0.2373, 0.2606], ["B", 0.4369, 0.0787, 0.5645], ["B", 0.7982, 0.6457, 0.0623], ["O", 0.4781, 0.8844, 0.8554], ["O", 0.9617, 0.4407, 0.9241], ["O", 0.3942, 0.3162, 0.5327], ["O", 0.2464, 0.6981, 0.6715], ["B", 0.2171, 0.459, 0.1238], ["B", 0.2235, 0.1105, 0.0004], ["O", 0.164, 0.8465, 0.2559], ["O", 0.4579, 0.5329, 0.1595], ["O", 0.9943, 0.3632, 0.3384], ["O", 0.4173, 0.0851, 0.4544], ["O", 0.8286, 0.7983, 0.8218], ["Y", 0.3462, 0.7032, 0.1986], ["O", 0.6257, 0.9401, 0.2456], ["O", 0.3611, 0.8556, 0.5311], ["B", 0.0565, 0.2869, 0.2738], ["O", 0.2884, 0.19, 0.9375], ["Y", 0.4861, 0.286, 0.7099], ["O", 0.2102, 0.101, 0.3036], ["O", 0.1151, 0.4332, 0.0792], ["Y", 0.3565, 0.6674, 0.5149], ["O", 0.2777, 0.0479, 0.0801], ["O", 0.2602, 0.4702, 0.486], ["O", 0.2477, 0.7127, 0.3701], ["Y", 0.9576, 0.8592, 0.4481], ["O", 0.7793, 0.5347, 0.5332], ["B", 0.6517, 0.0648, 0.2348], ["O", 0.7283, 0.2833, 0.0077], ["O", 0.5227, 0.9686, 0.0325], ["B", 0.2894, 0.7516, 0.9734], ["O", 0.9074, 0.6704, 0.0796], ["B", 0.935, 0.4865, 0.8238], ["O", 0.9511, 0.9704, 0.299], ["O", 0.9192, 0.0264, 0.6818], ["O", 0.5482, 0.0997, 0.6045], ["O", 0.8142, 0.2624, 0.5809], ["O", 0.9161, 0.1756, 0.8636], ["O", 0.147, 0.5927, 0.8258], ["O", 0.3945, 0.509, 0.6201], ["B", 0.0989, 0.0819, 0.531], ["B", 0.1477, 0.7523, 0.3262], ["B", 0.2531, 0.2113, 0.284], ["B", 0.8346, 0.6793, 0.7999], ["O", 0.3127, 0.4116, 0.0714], ["B", 0.5294, 0.8701, 0.2347], ["O", 0.3782, 0.8118, 0.0261], ["O", 0.0093, 0.1997, 0.2061], ["Y", 0.8262, 0.9001, 0.1809], ["O", 0.361, 0.0786, 0.6556], ["O", 0.4246, 0.8854, 0.273], ["O", 0.5472, 0.4742, 0.7399], ["Y", 0.3621, 0.8637, 0.7164], ["B", 0.241, 0.0623, 0.6798], ["O", 0.6234, 0.3245, 0.5652], ["O", 0.6504, 0.2836, 0.8161], ["B", 0.4881, 0.5195, 0.2802], ["O", 0.7398, 0.5483, 0.0282], ["O", 0.8316, 0.9975, 0.5003]]}, "run_times": ["r²SCAN and HSE06 on the channel's crystal in our DFT code (8 atoms): 8 s on 16 vCPUs (Intel Xeon).", "melt, quench and vibrations of the glass with PET-MAD, 6 runs (120 atoms): 2,183 to 2,695 s each on 4 vCPUs (AMD EPYC).", "r²SCAN relaxation of the glass in our DFT code, 6 runs (120 atoms): 312 to 987 s each on 16 vCPUs (Intel Xeon).", "levels of the glass in our DFT code, once with HSE06 and twice with dielectric-dependent PBE0, 6 runs (120 atoms): 339 to 738 s each on 16 vCPUs (Intel Xeon).", "melt and quench of the insulator on the channel with PET-MAD, 10 runs (285 atoms): 824 to 1,957 s each on 16 vCPUs (AMD EPYC, Intel Xeon).", "r²SCAN relaxation of the stack in our DFT code, 10 runs (381 atoms): 216 to 492 s each on 16 vCPUs (Intel Xeon)."]}